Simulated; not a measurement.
{"formula": "KTaO3", "space_group": "Pm-3m", "property": "the band gap in LAK, TASK, mTASK or HLE17, semilocal stand-ins for a hybrid", "method": {"name": "a meta-GGA made for gaps, starting from the crystal as relaxed in r²SCAN", "program": "VASP 6.6.1", "settings": {"functional": "TASK"}, "run_in": "TASK", "in_general": "Each meta-GGA is self-consistent on the ground state's structure and magnetic order, without spin–orbit coupling. In our tests against measured gaps, mean errors for s–p semiconductors and wide-gap insulators were: TASK +0.1 and −0.5 eV, mTASK +0.4 and +0.5, LAK −0.2 and −2.4, HLE17 −0.3 and −1.7, and r²SCAN −0.6 and −2.5. All were low for oxides with empty d shells, and TASK averaged −0.7 in oxides and fluorides. VASP gives the levels, and our own scripts find the band edges. Any check in GPAW calls Libxc through a wrapper of our own for LAK and HLE17, and makes some of its PAW files afresh."}, "structure": {"cell": {"a": 3.99}, "sites": [["K", "1a", 0, 0, 0], ["Ta", "1b", 0.5, 0.5, 0.5], ["O", "3c", 0, 0.5, 0.5]], "relaxed_in": "r²SCAN", "starting_structure": "a measured one from the Crystallography Open Database"}, "values": {"band_gap_in_TASK_in_eV": 3.2, "excess_of_the_least_direct_gap_over_the_band_gap_in_TASK_in_eV": 0.64}, "notes_on_the_results": {"notes": ["Band gap in TASK, by VASP, on the structure that r²SCAN gave: 3.20 eV, indirect, from R to Γ. The least direct gap is 3.84 eV, at Γ.", "Band gap in r²SCAN itself, by our DFT code in the ground state: 2.62 eV, indirect, from R to Γ."]}, "run_times": {"this_calculation": ["VASP, TASK ground state and band-edge search (5 atoms, 128 k-points): 32 s on 16 vCPUs (AMD EPYC)."]}}